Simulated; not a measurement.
{"formula": "MgIr8", "space_group": "I4/mmm", "property": "orbital make-up of the electronic states", "method": {"name": "r²SCAN, with Löwdin's projections of the states", "program": "our DFT code", "known_error": "In our tests on 61 crystals, our DFT code and VASP agreed within 0.05 eV on a centre and 1 point on a share nine times in ten, but another choice of orbitals often changes a share by 10 to 60% of itself, and typically moves a centre by 0.1 eV, or by 0.3 for an early metal's d and 0.7 for a metal's p."}, "notes": ["Our DFT code projects the states on free atoms' orbitals, made orthogonal by Löwdin's method, and our own script averages over energy, so counts and shares are approximate.", "A shell's centre is the mean energy of the middle 80% of its filled states, over all its element's atoms, and its marks are the means around their 10% and 90% points. Its count includes its share of the bonds, so a formally empty shell has one too.", "Energies are from the Fermi level, and states are counted down to −12 eV. A shell may have gaps between its marks, so its centre is a mean and needn't be a level. Weight in a distant band can pull a mark far out, and the centre too.", "Densities of states are of both spins, and are converged to about 5%, except beside narrow peaks and in dips. Those at the Fermi level are averaged over about 0.1 eV, so beside a steep edge they take in its tail.", "The rest of the states lies in shells that aren't named, such as most elements' outer s, or in no orbital, as between the atoms. Most metals' empty p shells aren't projected on, so their neighbours' counts and shares take in part of that weight.", "These states are calculated without spin–orbit coupling, which would split Ir 5d."], "structure": {"cell": {"a": 8.186, "c": 3.861}, "sites": [["Mg", "2a", 0, 0, 0], ["Ir", "8h", 0.3277, 0.3277, 0], ["Ir", "8i", 0.3319, 0, 0]], "relaxed_in": "r²SCAN", "starting_structure": "a calculated one from the Open Quantum Materials Database"}, "values": {"filled_shells": {"Ir 5d": {"electrons_per_atom": 7.9, "centre_eV": -3.76, "lower_mark_eV": -6.7, "upper_mark_eV": -0.9}}, "states_at_the_fermi_level_per_eV_per_atom": 0.81, "mean_states_per_eV_per_atom_in_ranges_from_the_fermi_level": {"−1.5 to 0 eV": 0.88, "−0.3 to 0 eV": 0.85, "0 to 0.3 eV": 1.08, "0 to 1.5 eV": 0.89}, "shares_at_the_fermi_level_percent": {"Ir 5d": 94, "the rest": 6}, "states_at_the_fermi_level_per_eV_per_atom_of_its_element": {"Ir 5d": 0.85}}, "ground_state": {"method": "r²SCAN", "program": "our DFT code", "energy_above_hull_meV_per_atom": 98, "magnetic_order": "none"}, "notes_on_the_results": {"notes": ["Within 1.5 eV of the Fermi level the density of states, per eV and atom and averaged over about 0.1 eV, is highest (1.41) at +0.35 eV. It stays above half of that from −0.88 to +1.18 eV. Within 1.5 eV of the Fermi level it is lowest (0.45) at the upper end of that range."]}, "run_times": {"this_property": ["Our DFT code, r²SCAN single point with density of states (9 atoms, 10×10×10 k-mesh, 19×19×19 k-mesh for the density of states): 73 s on 16 vCPUs (Intel Xeon)."]}}